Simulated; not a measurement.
{"formula": "Rb6Hg3F14", "space_group": "P3", "property": "relaxed structure and formation energy", "method": {"name": "r²SCAN", "program": "dft", "known_error": "On oxides and halides in our tests, it missed measured formation enthalpies by 0.07 eV per atom and volumes by 1% on average. Its competing phases and elements may have used any of our builds. Put on one zero, their energies agreed within 0.13 meV per atom in nine of ten, but about one magnetic run in fifty ended in another state."}, "notes": ["The values with spin–orbit coupling rest on a further run, with no atom moved and the spins started along c. All the others leave it out.", "The hull is built from a list of measured and predicted phases of these elements, in the same method. Most of those were relaxed by a learned potential and then loosely by DFT, which in a few left the potential's cell as it was.", "A label such as Rb1 counts that element's sites, in the structure's order.", "The formation energy is relative to bcc Rb, solid Hg and F₂ molecules.", "Our list of phases has no other structure of this formula, so none was compared.", "r²SCAN can choose the wrong magnetic order, or give one to a crystal that really has none."], "caution": "Some of these results are doubtful; see the notes after them.", "structure": {"cell": {"a": 9.715, "c": 6.243}, "sites": [["Rb", "3d", 0.0408, 0.4597, 0], ["Rb", "3d", 0.2705, 0.223, 0.4697], ["Hg", "1a", 0, 0, 0.0067], ["Hg", "1b", "1/3", "2/3", 0.5479], ["Hg", "1c", "2/3", "1/3", 0.6478], ["F", "1a", 0, 0, 0.6699], ["F", "1b", "1/3", "2/3", 0.2088], ["F", "3d", 0.0396, 0.2078, 0.1986], ["F", "3d", 0.1841, 0.7351, 0.7343], ["F", "3d", 0.4681, 0.2651, 0.8413], ["F", "3d", 0.5297, 0.1336, 0.4588]], "relaxed_in": "r²SCAN", "before_relaxation": {"source": "a calculated one from the Alexandria database", "space_group": "P3", "cell": {"a": 9.879, "c": 6.397}, "sites": [["Rb", "3d", 0.0376, 0.4584, 0], ["Rb", "3d", 0.2676, 0.2211, 0.4708], ["Hg", "1a", 0, 0, 0.0098], ["Hg", "1b", "1/3", "2/3", 0.5477], ["Hg", "1c", "2/3", "1/3", 0.633], ["F", "1a", 0, 0, 0.6746], ["F", "1b", "1/3", "2/3", 0.2116], ["F", "3d", 0.0404, 0.209, 0.1969], ["F", "3d", 0.1866, 0.7372, 0.7316], ["F", "3d", 0.466, 0.2615, 0.8287], ["F", "3d", 0.532, 0.131, 0.4424]]}}, "values": {"formation_energy_eV_per_atom": -2.178, "energy_above_hull_meV_per_atom": 62, "cohesive_energy_eV_per_atom": 2.97, "band_gap_eV": 0.68, "gap_is_direct": true, "least_direct_gap_eV": 0.68, "density_g_per_cm3": 4.49, "volume_Å3_per_atom": 22.19, "magnetic_order": "ferromagnetic", "kind_of_order_is_decided_in_this_method": false, "net_moment_μB_per_formula_unit": 2.0, "formation_energy_with_spin_orbit_eV_per_atom": -2.181, "band_gap_with_spin_orbit_eV": 0.61, "dimensions_of_bonding": 3, "is_polar": true, "nearest_neighbours_Å": {"Hg–F": 2.08, "Rb–F": 2.73}, "neighbours": {"Rb1": "7 F at 2.74 to 3.23 Å [1 more F at 3.69 Å]", "Rb2": "7 F at 2.73 to 3.05 Å", "Hg1 and Hg2": "4 F at 2.10 to 2.21 Å [HgF₄, with angles of 93, 95, 122 and 123°]", "Hg3": "6 F (3 at 2.08 and 3 at 2.09 Å) [HgF₆ octahedron]", "F1, F2, F3, F4 and F5": "1 Hg at 2.08 to 2.21 Å and 3 Rb at 2.73 to 2.96 Å", "F6": "1 Hg at 2.09 Å and 3 Rb (1 at 2.91, 1 at 3.05 and 1 at 3.23 Å)"}, "shortest_distances_of_other_pairs_Å": {"Rb–Hg": 3.62}, "lowest_mixture_of_other_formulas": [{"formula": "Rb2HgF5", "space_group": "C2/c", "share_of_atoms": 0.696, "formation_energy_eV_per_atom": -2.179, "structure_is_by_analogy": true}, {"formula": "Rb4HgF6", "space_group": "R-3c", "share_of_atoms": 0.159, "formation_energy_eV_per_atom": -2.569, "structure_is_from": "Alexandria"}, {"formula": "RbHgF3", "space_group": "Pnma", "share_of_atoms": 0.145, "formation_energy_eV_per_atom": -2.174, "structure_is_by_analogy": true}], "energy_above_that_mixture_meV_per_atom": 62}, "notes_on_the_results": {"notes": ["DFT reaches this structure both by itself and after a learned potential has taken the relaxation's first steps. No distortion of lower symmetry was looked for, except any that an order of spins or orbitals brings, so the crystal may be unstable against one.", "The lowest orders that were compared lie within 1 meV per magnetic atom of each other, so in this method the crystal would order only below about 10 K, if at all, unless other pairs of spins couple more strongly.", "The RbHgF₃ in the mixture lies 11 meV per atom below a measured form, which is in space group Pm-3m (COD 1527534).", "The relaxed crystal is itself among the listed phases, one from Alexandria.", "The magnetic order is undecided, since the lowest states are too close to rank with confidence.", "The band gap is direct, at a point near k = (0.01, 0.01, 0.23). Both edges of the gap belong to the minority spin. The conduction bands are as low at L, to within 0.01 eV. Here k is in the reciprocal axes of the conventional cell.", "At its size, the gap in r²SCAN is typically 20 to 40% too narrow, by our tests, and can be under half the real one."]}, "run_times": {"relaxation_and_ground_state": ["The learned potential PET-MAD, first guess at the structure, which DFT may not use (23 atoms): 14 s on 4 vCPUs (AMD EPYC).", "r²SCAN single point, 3 runs (23 atoms): from 27 s (36 k-points, light settings) to 43 s (24 k-points, spin-polarised) on 4 vCPUs (Intel Xeon), summing to 1.8 min.", "r²SCAN single point, 8 runs (spin-polarised): from 16 s (23 atoms, 4×4×4 k-mesh, light settings) to 82 s (46 atoms, 32 k-points, light settings) on 16 vCPUs, summing to 4.6 min.", "r²SCAN relaxation, 2 runs (23 atoms, spin-polarised): 23 s (24 k-points, 6 steps) and 49 s (36 k-points, 8 steps) on 16 vCPUs (Intel Xeon).", "r²SCAN single point with band energies, 3 runs (23 atoms, spin-polarised): from 27 s (36 k-points, bands at 16 k-points) to 83 s (96 k-points, bands at 65 k-points) on 16 vCPUs (Intel Xeon), summing to 2.8 min.", "r²SCAN+SOC single point with band energies (23 atoms, 36 k-points, bands at 16 k-points): 1.8 min on 16 vCPUs (Intel Xeon).", "Together these used 2.9 vCPU-hours."]}}